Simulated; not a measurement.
{"formula": "LiSrBr3", "space_group": "C2/c", "property": "band gap", "method": {"name": "HSE06, without phonons or spin–orbit coupling, but for the values that name the coupling", "program": "dft"}, "caution": "The crystal's structure or ground state is in some doubt; see the notes after the results.", "structure": {"cell": {"a": 14.221, "b": 11.396, "c": 7.713, "beta": 106.95}, "sites": [["Li", "8f", 0.2049, 0.0859, 0.2503], ["Sr", "4e", 0, 0.399, 0.25], ["Sr", "4e", 0, 0.8392, 0.25], ["Br", "8f", 0.1118, 0.3906, 0.6476], ["Br", "8f", 0.123, 0.0561, 0.4968], ["Br", "8f", 0.1415, 0.2708, 0.1014]], "relaxed_in": "r²SCAN+rVV10", "starting_structure": "a calculated one from the Alexandria database"}, "values": {"band_gap_eV": 5.57, "gap_type": "direct", "valence_top_at": "Γ", "conduction_bottom_at": "Γ", "least_direct_gap_eV": 5.57, "band_gap_with_spin_orbit_eV": 5.48}, "ground_state": {"method": "r²SCAN+rVV10", "program": "dft", "energy_above_hull_meV_per_atom": 47, "band_gap_eV": 4.98, "magnetic_order": "none"}, "notes_on_the_results": {"notes": ["The gap with spin–orbit coupling is HSE06's, less the 0.09 eV that the coupling takes from the gap in r²SCAN on this structure.", "The remaining notes are on the crystal's structure and ground state.", "The crystal lies 47 meV per atom above another structure of this formula, one from our own calculations in space group Pnma."], "on_the_method": {"known_error": "In our tests on ten ionic halides to which it gave 4 to 6 eV, HSE06 was 1.1 to 2.6 eV narrower than the measured band gap."}}, "run_times": {"this_property": ["HSE06 single point with band energies (20 atoms, 12 k-points, bands at 3 k-points): 24 s on 16 vCPUs (Intel Xeon).", "r²SCAN single point (20 atoms, 18 k-points): 8 s on 4 vCPUs (Intel Xeon).", "r²SCAN single point (20 atoms, 75 k-points): 7 s on 16 vCPUs (AMD EPYC).", "r²SCAN single point with band energies (20 atoms, 18 k-points, bands at 68 k-points): 23 s on 16 vCPUs (Intel Xeon).", "r²SCAN single point with band energies (20 atoms, 18 k-points, bands at 5 k-points): 16 s on 4 vCPUs (Intel Xeon).", "r²SCAN+SOC single point with band energies (20 atoms, 18 k-points, with a search for the band edges over many further k-points): 12 s on 16 vCPUs (AMD EPYC).", "Together these used 19 vCPU-minutes.", "Of these, the runs added for a study of the band edges with spin–orbit coupling (methods run: r²SCAN, r²SCAN+SOC) used 13 vCPU-minutes.", "A calculation may also rest on runs that weren't added for it."]}}